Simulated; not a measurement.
{"formula": "TiVWAl", "space_group": "F-43m", "property": "orbital make-up of the electronic states", "method": {"name": "r²SCAN, with Löwdin's projections of the states", "program": "our DFT code", "known_error": "In our tests on 61 crystals, our DFT code and VASP agreed within 0.05 eV on a centre and 1 point on a share nine times in ten, but another choice of orbitals often changes a share by 10 to 60% of itself, and typically moves a centre by 0.1 eV, or by 0.3 for an early metal's d and 0.7 for a metal's p."}, "notes": ["Our DFT code projects the states on free atoms' orbitals, made orthogonal by Löwdin's method, and our own script averages over energy, so counts and shares are approximate.", "A shell's centre is the mean energy of the middle 80% of its filled states, over all its element's atoms, and its marks are the means around their 10% and 90% points. Its count includes its share of the bonds, so a formally empty shell has one too.", "Energies are from the Fermi level, and states are counted down to −17 eV. A shell may have gaps between its marks, so its centre is a mean and needn't be a level. Weight in a distant band can pull a mark far out, and the centre too.", "Densities of states are of both spins, and are converged to about 5%, except beside narrow peaks and in dips. Those at the Fermi level are averaged over about 0.1 eV, so beside a steep edge they take in its tail.", "The rest of the states lies in shells that aren't named, such as most elements' outer s, or in no orbital, as between the atoms. Most metals' empty p shells aren't projected on, so their neighbours' counts and shares take in part of that weight.", "These states are calculated without spin–orbit coupling, which would split W 5d.", "The remaining notes are on the crystal's structure and ground state.", "r²SCAN can give a metal moments that are too large, or that the real one lacks, and can choose the wrong order."], "structure": {"cell": {"a": 6.235}, "sites": [["Ti", "4a", 0, 0, 0], ["V", "4b", 0.5, 0.5, 0.5], ["W", "4c", 0.25, 0.25, 0.25], ["Al", "4d", 0.75, 0.75, 0.75]], "relaxed_in": "r²SCAN", "starting_structure": "a calculated one from the Alexandria database"}, "values": {"filled_shells": {"Ti 3d": {"electrons_per_atom": 2.9, "centre_eV": -2.04, "lower_mark_eV": -4.2, "upper_mark_eV": -0.5}, "V 3d": {"electrons_per_atom": 3.9, "centre_eV": -1.85, "lower_mark_eV": -3.7, "upper_mark_eV": -0.6}, "W 5d": {"electrons_per_atom": 5.1, "centre_eV": -2.28, "lower_mark_eV": -4.2, "upper_mark_eV": -1.2}, "Al 3p": {"electrons_per_atom": 2.6, "centre_eV": -3.0, "lower_mark_eV": -5.3, "upper_mark_eV": -1.0}}, "states_at_the_fermi_level_per_eV_per_atom": 0.29, "mean_states_per_eV_per_atom_in_ranges_from_the_fermi_level": {"−1.5 to 0 eV": 0.73, "−0.3 to 0 eV": 0.27, "0 to 0.3 eV": 0.38, "0 to 1.5 eV": 0.94}, "shares_at_the_fermi_level_percent": {"Ti 3d": 48, "V 3d": 24, "W 5d": 14, "Al 3p": 4, "the rest": 11}, "states_at_the_fermi_level_per_eV_per_atom_of_its_element": {"Ti 3d": 0.55, "V 3d": 0.28, "W 5d": 0.16, "Al 3p": 0.046}}, "ground_state": {"method": "r²SCAN", "program": "our DFT code", "energy_above_hull_meV_per_atom": 40, "magnetic_order": "ferrimagnetic"}, "notes_on_the_results": {"notes": ["Within 1.5 eV of the Fermi level the density of states, per eV and atom and averaged over about 0.1 eV, is highest (1.50) at +0.55 eV. It stays above half of that from +0.33 to +1.48 eV. Within 1.5 eV of the Fermi level it is lowest (0.26) at −0.25 eV."]}, "run_times": {"this_property": ["Our DFT code, r²SCAN single point with density of states (4 atoms, 10×10×10 k-mesh, 18×18×18 k-mesh for the density of states, spin-polarised): 48 s on 4 vCPUs (Intel Xeon)."]}}